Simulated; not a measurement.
{"formula": "Pd2N2F3", "space_group": "C2/m", "property": "refractive index and optical absorption", "method": {"name": "r²SCAN+rVV10 by independent particles, moved to HSE06's gap, without excitons, local fields, phonons or spin–orbit coupling", "program": "dft", "known_error": "We have no test on magnets, and in our tests on 54 other crystals with direct gaps over 1.2 eV, it missed the refractive index measured below the gap by 3% on average."}, "notes": ["In a magnet one shift for all transitions is crude, and those within an ion's own shell, which colour many such crystals, are missing.", "The onsets share the error of HSE06's gap. In our one test on a magnet of a 4d or 5d metal HSE06's gap was about 2 eV wider than the measured one, and in 44 magnetic insulators of 3d metals it missed by 0.7 eV on average.", "The remaining notes are on the crystal's structure and ground state.", "Without a U, the gap in r²SCAN+rVV10 of a compound with moments on an open d shell can be several times too narrow.", "r²SCAN+rVV10 can choose the wrong magnetic order, or give one to a crystal that really has none."], "caution": "The crystal's structure or ground state is in some doubt; see the notes after the results.", "values": {"refractive_index_at_long_wavelengths": 3.01, "electronic_permittivity": 10.4, "refractive_index_at_589_nm": 1.77, "refractive_index_at_589_nm_by_polarisation": {"at 20° from a": 1.34, "along b": 1.64, "at 36° from c": 2.34}, "birefringence_at_long_wavelengths": 2.79, "birefringence_at_589_nm": 0.997, "abbe_number": null, "onset_of_direct_absorption_at_1_per_μm_eV": 0.86, "onset_above_band_gap_eV": 0.06, "onset_of_direct_absorption_at_10_per_μm_eV": 0.87, "direct_absorption_at_589_nm_per_μm": 24, "efficiency_of_an_ideal_solar_cell_0.5_μm_thick_by_direct_absorption_percent": 24.9}, "structure": {"cell": {"a": 6.68, "b": 5.425, "c": 6.08, "beta": 106.27}, "sites": [["Pd", "4i", 0.2585, 0, 0.8833], ["N", "4i", 0.0663, 0, 0.5789], ["F", "2a", 0, 0, 0], ["F", "4i", 0.4612, 0, 0.2057]], "relaxed_in": "r²SCAN+rVV10", "starting_structure": "a calculated one from the Alexandria database"}, "ground_state": {"method": "r²SCAN+rVV10", "program": "dft", "energy_above_hull_meV_per_atom": 158, "magnetic_order": "antiferromagnetic"}, "notes_on_the_results": {"notes": ["Every transition is moved up by 0.36 eV, which makes the least direct gap 0.86 eV, as in HSE06. The band gap in HSE06 is 0.80 eV, and without phonons nothing is absorbed between the two.", "The transition across r²SCAN+rVV10's least direct gap is weak: its Kane energy 2|p|²/m is 0.52 eV, as a mean over polarisations. No transition at that point up to 3.0 eV higher has a mean Kane energy of 1 eV. But absorption is strong just above that gap, so the transition across the least direct gap doesn't describe the edge.", "Some polarisation reaches 1 per μm at 0.86 eV, and at 1.39 eV all of them do, a spread of 0.53 eV. The first polarisation lies at 11° from a and the last along b, 90° apart.", "Up to 8 eV, the mean ε₂, smoothed by 0.1 eV, has 6 peaks, of which the lowest in energy and the most prominent are 22 at 1.0 eV, 7.3 at 4.8 eV, 3.9 at 5.6 eV and 3.3 at 6.7 eV.", "Light of 589 nm lies above the direct gap, so the index there is the real part of a complex one, which we haven't tested and which can change fast with the wavelength. The mean index doesn't rise from 656 nm to 486, where it is 1.79 and 1.55, so it has no Abbe number.", "The mean indices, the absorption, its onsets and the efficiency are from n and k averaged over the three principal polarisations, whose permittivities are the eigenvalues of the complex tensor. The electronic permittivity is the mean of those eigenvalues in the static limit, and so needn't be the mean index squared. At 589 nm the three polarisations have indices of 1.36, 1.64 and 2.32, and coefficients 4πk/λ of 66, 3.8 and 3.0 per μm. The principal polarisations aren't all linear here, so their indices differ from those of linear ones, which give the birefringence. The onsets that are given for single polarisations are for linear ones, which needn't be these. Where the polarisations differ much, a real film or powder can be far from their mean, depending on its grains' size and orientation. Strong transitions at lower photon energies push at least one polarisation's ε₁ near or below zero there. Local fields and those transitions' lifetimes would move and weaken that resonance, so the values at this wavelength are only rough.", "Sunlight (AM1.5G) offers 54.3 mA/cm² above the band gap of 0.80 eV, of which a film 500 nm thick on a mirror, with no reflection at its front, absorbs 52.1 by direct transitions. With only the radiative loss of a perfect absorber with that gap, a film's efficiency would be 24.9%.", "The remaining notes are on the crystal's structure and ground state.", "The crystal's relaxation began in space group P-1 with 7 atoms in the primitive cell, and ended within 0.03 Å of the higher symmetry of space group C2/m.", "The crystal's strongest bonds, judged by their lengths, formed layers before its relaxation, and now form a three-dimensional network."]}, "run_times": {"this_property": ["HSE06 single point with band energies, 2 runs (14 atoms, 48 k-points, bands at 12 k-points, spin-polarised): 42 to 46 s each on 16 vCPUs (AMD EPYC).", "PBEsol+U single point, 2 runs (14 atoms, 18 k-points, spin-polarised): 8 s each on 4 vCPUs (AMD EPYC).", "PBEsol+U search for the lowest filling of the orbitals (14 atoms, 18 k-points, spin-polarised, light settings): 35 s on 4 vCPUs (AMD EPYC).", "r²SCAN+rVV10 single point with independent-particle optics (14 atoms, 480 k-points, 240-point k-mesh for the optics, 132 bands, k·p interpolation between the k-points, spin-polarised): 88 s on 16 vCPUs (AMD EPYC).", "r²SCAN+rVV10 single point with independent-particle optics (14 atoms, 480 k-points, 1 k-point for the optics, 39 empty bands, spin-polarised): 98 s on 16 vCPUs (AMD EPYC).", "Together these used 76 vCPU-minutes."]}}